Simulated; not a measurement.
{"formula": "Ba2VO3(PO4)", "space_group": "Cm", "property": "piezoelectric response", "method": {"name": "r²SCAN, from the Berry phases and stresses of strained cells, the Born charges and the vibrations at Γ, at 0 K", "program": "dft", "known_error": "In our tests of r²SCAN on three crystals like wurtzite, d₃₃ was 2 to 20% from the measured one, and a soft crystal's coefficients, or those whose electrons' and atoms' parts largely cancel, can be much further off."}, "notes": ["The remaining notes are on the crystal's structure and ground state.", "In our tests on thirteen oxides of pentavalent V, the gap in r²SCAN was from 13% narrower than the measured one to 30% wider, and more often wider."], "caution": "Some of these results are doubtful; see the notes after them.", "values": {"largest_longitudinal_e_C_per_m2": null, "largest_longitudinal_d_pC_per_N": null, "largest_shear_d_pC_per_N": null, "size_of_hydrostatic_d_pC_per_N": null, "largest_longitudinal_g_mV_m_per_N": null, "largest_thickness_coupling_k2_percent": null, "largest_shear_thickness_coupling_k2_percent": null, "largest_clamped_film_e31f_C_per_m2": null, "largest_harvesting_figure_GPa": null, "e_C_per_m2": null, "d_pC_per_N": null}, "structure": {"cell": {"a": 7.762, "b": 10.134, "c": 4.956, "beta": 99.31}, "sites": [["Ba", "4b", 0, 0.2009, 0], ["V", "2a", 0.306, 0, 0.5603], ["P", "2a", 0.7226, 0, 0.4216], ["O", "2a", 0.1748, 0, 0.257], ["O", "2a", 0.5332, 0, 0.5114], ["O", "2a", 0.8559, 0, 0.6836], ["O", "4b", 0.2658, 0.1368, 0.7326], ["O", "4b", 0.2342, 0.3746, 0.2533]], "relaxed_in": "r²SCAN", "starting_structure": "a calculated one from the Open Quantum Materials Database"}, "ground_state": {"method": "r²SCAN", "program": "dft", "energy_above_hull_meV_per_atom": 74, "magnetic_order": "none"}, "notes_on_the_results": {"notes": ["No reliable coefficients were found. The lowest vibration at Γ has a frequency of 9i cm⁻¹, which is within its error of zero, so the calculation can't tell whether the crystal would distort. That vibration's kinetic energy is 86% Ba and 12% O.", "The remaining notes are on the crystal's structure and ground state.", "The crystal's relaxation moved far from the starting structure."]}, "run_times": {"this_property": ["r²SCAN DFPT Γ-point phonons, permittivity and Born charges with their ground state (11 atoms, 48 k-points, further k-points of its own for the field's response): 29 s on 16 vCPUs (Intel Xeon)."]}}